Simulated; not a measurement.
{"formula": "Cu7Au", "space_group": "Fm-3m", "property": "relaxed structure and formation energy", "method": {"name": "r²SCAN", "program": "dft", "known_error": "On alloys and other crystals with few anions or none in our tests, it missed measured formation enthalpies by 0.05 eV per atom and volumes by 1.5% on average. Its competing phases and elements may have used any of our builds. Put on one zero, their energies agreed within 0.13 meV per atom in nine of ten, but about one magnetic run in fifty ended in another state."}, "notes": ["A learned potential took the relaxation's first steps, and DFT finished it. No distortion of lower symmetry was looked for, except any that an order of spins or orbitals brings, so the crystal may be unstable against one.", "The values with spin–orbit coupling rest on a further run, with no atom moved. All the others leave it out.", "The hull is built from a list of measured and predicted phases of these elements, in the same method. Most of those were relaxed by a learned potential and then loosely by DFT, which in a few left the potential's cell as it was.", "In our tests the cohesive energies of 22 transition metals missed by 0.4 eV per atom on average, and a compound carries its elements' errors in proportion.", "The states at the Fermi level are averaged over about 0.1 eV.", "A label such as Cu1 counts that element's sites, in the structure's order.", "The formation energy is relative to fcc Cu and fcc Au.", "Our list of phases has no other structure of this formula, so none was compared."], "structure": {"cell": {"a": 7.333}, "sites": [["Cu", "4a", 0, 0, 0], ["Cu", "24d", 0, 0.25, 0.25], ["Au", "4b", 0.5, 0.5, 0.5]], "relaxed_in": "r²SCAN", "before_relaxation": {"source": "a calculated one from the Alexandria database", "space_group": "Fm-3m", "cell": {"a": 7.431}, "sites": [["Cu", "4a", 0, 0, 0], ["Cu", "24d", 0, 0.25, 0.25], ["Au", "4b", 0.5, 0.5, 0.5]]}}, "values": {"formation_energy_eV_per_atom": 0.004, "energy_above_hull_meV_per_atom": 25, "cohesive_energy_eV_per_atom": 3.83, "band_gap_eV": 0.0, "states_at_fermi_level_per_eV_per_atom": 0.28, "unenhanced_sommerfeld_coefficient_mJ_per_K2_per_mol_of_atoms": 0.66, "density_g_per_cm3": 10.81, "volume_Å3_per_atom": 12.32, "magnetic_order": "none", "formation_energy_with_spin_orbit_eV_per_atom": -0.004, "band_gap_with_spin_orbit_eV": 0.0, "states_at_fermi_level_with_spin_orbit_per_eV_per_atom": 0.28, "dimensions_of_bonding": 3, "is_polar": false, "nearest_neighbours_Å": {"Cu–Au": 2.59, "Cu–Cu": 2.59}, "neighbours": {"Cu1": "12 Cu at 2.59 Å [cuboctahedron]", "Cu2": "10 Cu at 2.59 Å and 2 Au at 2.59 Å [cuboctahedron]", "Au": "12 Cu at 2.59 Å [cuboctahedron]"}, "lowest_mixture_of_other_formulas": [{"formula": "Cu3Au", "space_group": "Pm-3m", "share_of_atoms": 0.5, "formation_energy_eV_per_atom": -0.041, "structure_is_from": "the Materials Project"}, {"formula": "Cu", "share_of_atoms": 0.5}], "energy_above_that_mixture_meV_per_atom": 25}, "notes_on_the_results": {"notes": ["The relaxed crystal is itself among the listed phases, one from Alexandria.", "No lower state came from starting with parallel spins.", "Its electrons could fill whole bands, but these overlap the next by at least 1.97 eV."]}, "run_times": {"relaxation_and_ground_state": ["The learned potential PET-MAD, first guess at the structure, which DFT may not use (8 atoms): 11 s on 4 vCPUs (Intel Xeon).", "r²SCAN single point, 5 runs (8 atoms): from 2 s (7×7×7 k-mesh, light settings) to 11 s (7×7×7 k-mesh, spin-polarised, light settings) on 4 vCPUs, summing to 33 s.", "r²SCAN relaxation (8 atoms, 7×7×7 k-mesh, 5 steps): 7 s on 4 vCPUs (Intel Xeon 6975P-C).", "r²SCAN single point with band energies (8 atoms, 432 k-points, bands at 96 k-points): 15 s on 4 vCPUs (Intel Xeon 6975P-C).", "r²SCAN single point with density of states (8 atoms, 6×6×6 k-mesh, 12×12×12 k-mesh for the density of states): 18 s on 4 vCPUs (Intel Xeon Platinum 8124M).", "r²SCAN+SOC single point with density of states (8 atoms, 6×6×6 k-mesh, 12×12×12 k-mesh for the density of states): 22 s on 4 vCPUs (Intel Xeon 6975P-C).", "Together these used 7.1 vCPU-minutes."]}}